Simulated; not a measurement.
{"formula": "InCrS3", "space_group": "Cmc2_1", "property": "magnetic ground state among collinear orders", "method": {"name": "r²SCAN+rVV10", "program": "dft", "known_error": "On insulators without a U in our tests, it told rightly whether a magnet has a net moment or is an antiferromagnet in 124 of 135, missed measured ordered moments by 0.4 μB on average, and gave an order to 9 of 22 that really have none. Its competing phases and elements may have used any of our builds. Put on one zero, their energies agreed within 0.13 meV per atom in nine of ten, but about one magnetic run in fifty ended in another state."}, "notes": ["The moments are spins alone, and a site's is that within a sphere whose radius is about 0.4 of its atom's shortest bond.", "A label such as S1 counts that element's sites, in the structure's order.", "Without a U, the gap in r²SCAN+rVV10 of a compound with moments on an open d shell can be several times too narrow."], "caution": "Some of these results are doubtful; see the notes after them.", "structure": {"cell": {"a": 3.737, "b": 17.846, "c": 6.153}, "sites": [["In", "4a", 0, 0.1178, 0], ["Cr", "4a", 0, 0.3276, 0.0499], ["S", "4a", 0, 0.1069, 0.3892], ["S", "4a", 0, 0.2337, 0.7544], ["S", "4a", 0, 0.435, 0.2948]], "relaxed_in": "r²SCAN+rVV10", "starting_structure": "a calculated one from the Alexandria database"}, "values": {"magnetic_order": "antiferromagnetic", "kind_of_order_is_decided_in_this_method": true, "net_moment_μB_per_formula_unit": 0.0, "site_moments_μB": {"Cr": [2.79, -2.79], "S1": [0.08, -0.08], "S2": [0.07, -0.07, 0.03, -0.03], "S3": [0.04, -0.04]}, "list_of_orders": [{"order": "the ground state's order (spins opposed in none of the Cr–Cr pairs at 3.74 Å, half at 4.55 Å and half at 6.89 Å)", "energy_meV_per_magnetic_atom": -10.4}, {"order": "spins opposed in none of the Cr–Cr pairs at 3.74 Å, all at 4.55 Å and none at 6.89 Å", "energy_meV_per_magnetic_atom": -2.4}, {"order": "spins opposed in none of the Cr–Cr pairs at 3.74 Å, all at 4.55 Å and all at 6.89 Å", "energy_meV_per_magnetic_atom": -2.2}, {"order": "parallel spins", "energy_meV_per_magnetic_atom": 0}, {"order": "spins opposed in all of the Cr–Cr pairs at 3.74 Å, half at 4.55 Å and none at 6.89 Å", "energy_meV_per_magnetic_atom": 29}]}, "ground_state": {"method": "r²SCAN+rVV10", "program": "dft", "energy_above_hull_meV_per_atom": 69}, "notes_on_the_results": {"notes": ["By their coarse meshes of k-points, the list's energies can be several meV off.", "Spins are parallel out to 3.74 Å, and opposed in half of the Cr–Cr pairs at 4.54 Å and in all at 6.15 Å. The spins form (001) layers 3.1 Å apart, two up and two down.", "This is the lowest state found from nine collinear starts. The list's distances and energies, per Cr, are from rougher runs with fewer k-points, on the structure relaxed from parallel spins. With the two compared states relaxed and with the full k-points, this state lies 10.9 meV per Cr below parallel spins. The list leaves out further states, from +0.3 up."]}}